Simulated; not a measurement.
{"formula": "C16H10BrNO4", "space_group": "P-1", "property": "refractive index and optical absorption", "method": {"name": "r²SCAN+rVV10 by independent particles, moved to HSE06's gap, without excitons, local fields, phonons or spin–orbit coupling", "program": "dft", "known_error": "In our tests on three crystals of molecules or rare-gas atoms the refractive index was 6 to 9% too high, partly because their relaxed cells are denser than the measured ones."}, "notes": ["Local fields, which are strong in a molecule or a molecular ion, would lower the index most along its bonds, and can halve the birefringence, though they hardly changed a carbonate's.", "The onsets rest on HSE06's gap, which is too narrow in such crystals, and leave out excitons, which lower a real edge and so take back much of that error, or reverse it. In our two tests, that gap lay 0.3 and 0.4 eV above the measured edge of absorption.", "Coordinates of k are in the reciprocal axes of the conventional cell.", "The remaining notes are on the crystal's structure and ground state.", "In a crystal of molecules, the gap in r²SCAN+rVV10 was typically 35 to 45% narrower than by G₀W₀ in our tests."], "caution": "Some of these results are doubtful; see the notes after them.", "structure": {"cell": {"a": 3.767, "b": 12.154, "c": 15.571, "alpha": 110.24, "beta": 94.63, "gamma": 91.64}, "sites": [["C", "2i", -0.0246, 0.4024, 0.2081], ["C", "2i", 0.0393, 0.7177, 0.8032], ["C", "2i", 0.1051, 0.1122, 0.7125], ["C", "2i", 0.0671, 0.1978, 0.1194], ["C", "2i", 0.1363, 0.5165, 0.711], ["C", "2i", 0.1062, 0.4324, 0.1361], ["C", "2i", 0.2357, 0.451, 0.6399], ["C", "2i", 0.1878, 0.2317, 0.0496], ["C", "2i", 0.2099, 0.3485, 0.0574], ["C", "2i", 0.3138, 0.3626, 0.4744], ["C", "2i", 0.3451, 0.9265, 0.662], ["C", "2i", 0.3447, 0.3596, 0.564], ["C", "2i", 0.4161, 0.8326, 0.4929], ["C", "2i", 0.4158, 0.2689, 0.4026], ["C", "2i", 0.4498, 0.8293, 0.5821], ["C", "2i", 0.4821, 0.2607, 0.5792], ["H", "2i", 0.0289, 0.8325, 0.3199], ["H", "2i", 0.0723, 0.9187, 0.2476], ["H", "2i", 0.0526, 0.1064, 0.1135], ["H", "2i", 0.1416, 0.7452, 0.7504], ["H", "2i", 0.2073, 0.4377, 0.4613], ["H", "2i", 0.336, 0.161, 0.758], ["H", "2i", 0.3087, 0.9081, 0.4805], ["H", "2i", 0.307, 0.3759, 0.0041], ["H", "2i", 0.3921, 0.2705, 0.3334], ["H", "2i", 0.4911, 0.7396, 0.3512], ["O", "2i", 0.0236, 0.6302, 0.2051], ["O", "2i", 0.2159, 0.0147, 0.6383], ["O", "2i", 0.3038, 0.5757, 0.0827], ["O", "2i", 0.3731, 0.9274, 0.7406], ["N", "2i", 0.1466, 0.5546, 0.1418], ["Br", "2i", 0.3201, 0.1177, 0.9418]], "relaxed_in": "r²SCAN+rVV10", "starting_structure": "a measured one from the Crystallography Open Database"}, "values": {"refractive_index_at_long_wavelengths": 1.97, "electronic_permittivity": 3.9, "refractive_index_at_589_nm": 2.15, "refractive_index_at_589_nm_by_polarisation": {"at 24° from a": 1.6, "at 22° from b": 1.97, "at 45° from c": 2.73}, "birefringence_at_long_wavelengths": 0.827, "birefringence_at_589_nm": 1.129, "abbe_number": null, "onset_of_direct_absorption_at_1_per_μm_eV": 2.74, "onset_above_band_gap_eV": 0.01, "onset_of_direct_absorption_at_10_per_μm_eV": 2.74, "direct_absorption_at_589_nm_per_μm": 0, "efficiency_of_an_ideal_solar_cell_0.5_μm_thick_by_direct_absorption_percent": 6.9}, "ground_state": {"method": "r²SCAN+rVV10", "program": "dft", "energy_above_hull_meV_per_atom": 417, "magnetic_order": "none"}, "notes_on_the_results": {"notes": ["Every transition is moved up by 0.71 eV, which makes the least direct gap 2.74 eV, as in HSE06. That is also its band gap, to within 0.02 eV.", "The transition across r²SCAN+rVV10's least direct gap, at the zone-boundary point k = (0.5, 0, −0.5), is weak: its Kane energy 2|p|²/m is 0.46 eV, as a mean over polarisations. The first transition at that point whose mean Kane energy is 1 eV or more lies 0.99 eV higher. But absorption is strong just above that gap, so the transition across the least direct gap doesn't describe the edge.", "Some polarisation reaches 1 per μm at 2.74 eV, but from 3.26 to 3.48 eV none does, and only at 3.54 eV do they all. The first polarisation lies at 21° from c and the last at 24° from a, 89° apart. In between, the strongest absorption falls back to 0.00 per μm, at 3.32 eV.", "Up to 10 eV, the mean ε₂, smoothed by 0.1 eV, has 6 peaks, of which the lowest in energy and the most prominent are 4.0 at 3.0 eV, 8.6 at 3.9 eV, 2.6 at 5.4 eV and 2.6 at 6.1 eV.", "The mean index rises by 0.2701 from 656 to 486 nm, for an Abbe number of 4.3, which doesn't count, since the crystal absorbs at or near those wavelengths.", "Sunlight (AM1.5G) offers 3.7 mA/cm² above the band gap of 2.73 eV, of which a film 500 nm thick on a mirror, with no reflection at its front, absorbs 3.1. With only the radiative loss of a perfect absorber with that gap, a film's efficiency would be 6.9%.", "A weaker band lies below the main absorption, and the onset at 1 per μm may be either's.", "The remaining notes are on the crystal's structure and ground state.", "Its volume ends 7% smaller than in the measured structure from which it began. The calculation leaves out thermal and zero-point expansion."]}, "run_times": {"this_property": ["HSE06 single point with band energies (64 atoms, 16 k-points, bands at 5 k-points): 37 s on 32 vCPUs (AMD EPYC).", "r²SCAN+rVV10 single point with independent-particle optics (64 atoms, 32 k-points, 268 bands, k·p interpolation between the k-points): 1.9 min on 16 vCPUs (Intel Xeon).", "r²SCAN+rVV10 single point with independent-particle optics (64 atoms, 32 k-points, 1 k-point for the optics, 84 empty bands): 26 s on 16 vCPUs (AMD EPYC).", "Together these used 57 vCPU-minutes."]}}